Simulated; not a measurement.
{"formula": "GdCu6", "space_group": "Pnma", "property": "Bader charges", "method": {"name": "r²SCAN, with Bader's analysis of the density", "program": "our DFT code", "known_error": "In our tests on over 100 crystals, our DFT code's and VASP's mean charges of an element differed by 0.01 e in the median, and by about 0.3 e at most, in perchlorates, where our DFT code's match a calculation with all the electrons."}, "notes": ["Sites are numbered by element in the order of the structure's list, and are given only where an element's atoms differ by 0.05 e or more.", "A Bader charge is not an oxidation state: in a salt it's usually smaller, and in an alloy it also counts how the atoms share the space.", "Our own script averages the atoms' charges, and gives any maximum of the density on a bond between two like atoms of a non-metal or metalloid to those atoms.", "Electrons between the atoms, as in an electride, count as an atom's unless the density has a maximum there.", "The remaining notes are on the crystal's structure and ground state.", "r²SCAN can choose the wrong magnetic order in a metal."], "caution": "The crystal's structure or ground state is in some doubt; see the notes after the results.", "structure": {"cell": {"a": 7.963, "b": 4.965, "c": 9.99}, "sites": [["Gd", "4c", 0.2406, 0.25, 0.0645], ["Cu", "4c", 0.0975, 0.25, 0.5162], ["Cu", "4c", 0.183, 0.25, 0.7542], ["Cu", "4c", 0.3538, 0.25, 0.3573], ["Cu", "4c", 0.4397, 0.25, 0.5945], ["Cu", "8d", 0.0656, 0.0053, 0.3083]], "relaxed_in": "r²SCAN", "starting_structure": "a calculated one from the Materials Project"}, "values": {"mean_charges_e": {"Gd": 1.56, "Cu": -0.26}, "charges_of_unlike_sites_e": {"Cu1": -0.32, "Cu2": -0.22, "Cu3": -0.2, "Cu4": -0.36, "Cu5": -0.23}, "mean_basin_volumes_Å3": {"Gd": 16.4, "Cu": 13.7}}, "ground_state": {"method": "r²SCAN", "program": "our DFT code", "energy_above_hull_meV_per_atom": 15, "magnetic_order": "antiferromagnetic", "kind_of_order_is_decided_in_this_method": false}, "notes_on_the_results": {"notes": ["The remaining notes are on the crystal's structure and ground state.", "The magnetic order is undecided, since the lowest states are too close to rank with confidence."]}, "run_times": {"this_property": ["Our DFT code, r²SCAN single point with Bader charges (56 atoms, 128 k-points, spin-polarised): 16 min on 32 vCPUs (Intel Xeon)."]}}